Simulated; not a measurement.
{"formula": "Ba2Ag3P4", "space_group": "Ibam", "property": "electric field gradients and quadrupole couplings", "method": {"name": "r²SCAN", "program": "dft", "known_error": "In our tests on 74 crystals, 83 quadrupole couplings of various elements lay typically 10% from the measured ones, and within 25% four times in five, though small ones can be far off."}, "notes": ["The gradients are for atoms at rest. Vzz is the tensor's principal value of largest size. A coupling is the size of eQVzz/h, for the isotope's tabulated quadrupole moment Q (Stone, IAEA, INDC(NDS)-0833, 2021). A site's number counts its element's sites in the structure's order."], "caution": "Some of these results are doubtful; see the notes after them.", "values": {"sites": {"Ba": {"Vzz_1e21_V_per_m2": -2.47, "asymmetry": 0.77, "Vzz_axis": "at 76° to its shortest bond (to P)", "isotope": "137Ba", "quadrupole_coupling_size_MHz": 14.1, "highest_NQR_line_MHz": 7.7}, "Ag1": {"Vzz_1e21_V_per_m2": 2.61, "asymmetry": 0.61}, "Ag2": {"Vzz_1e21_V_per_m2": -2.24, "asymmetry": 0.84}, "P1": {"Vzz_1e21_V_per_m2": 8.31, "asymmetry": 0.01}, "P2": {"Vzz_1e21_V_per_m2": 5.98, "asymmetry": 0.39}}}, "structure": {"cell": {"a": 9.874, "b": 12.988, "c": 6.45}, "sites": [["Ba", "8j", 0.2038, 0.3897, 0], ["Ag", "4a", 0, 0, 0.25], ["Ag", "8g", 0, 0.2251, 0.25], ["P", "8j", 0.1321, 0.6455, 0], ["P", "8j", 0.1487, 0.1219, 0]], "relaxed_in": "r²SCAN", "starting_structure": "a guess, made by putting other elements into another crystal's structure, and relaxing or resizing it with learned potentials"}, "ground_state": {"method": "r²SCAN", "program": "dft", "energy_above_hull_meV_per_atom": 27, "magnetic_order": "none"}, "notes_on_the_results": {"notes": ["At Ag1, Ag2, P1 and P2, a coarser mesh of k-points may change the gradient by up to a quarter, or by 0.04 × 10²¹ V/m² where it is small.", "Where the asymmetry is near 1, Vzz's sign and axis say little."]}, "run_times": {"this_property": ["r²SCAN single point with electric field gradients, 2 runs (18 atoms): 18 s (256 k-points) and 19 s (540 k-points) on 16 vCPUs (AMD EPYC)."]}}